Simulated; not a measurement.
{"formula": "Ti4Ru3Al", "space_group": "Pmmm", "property": "orbital make-up of the electronic states", "method": {"name": "r²SCAN, with Löwdin's projections of the states", "program": "our DFT code", "known_error": "In our tests on 61 crystals, our DFT code and VASP agreed within 0.05 eV on a centre and 1 point on a share nine times in ten, but another choice of orbitals often changes a share by 10 to 60% of itself, and typically moves a centre by 0.1 eV, or by 0.3 for an early metal's d and 0.7 for a metal's p."}, "notes": ["Our DFT code projects the states on free atoms' orbitals, made orthogonal by Löwdin's method, and our own script averages over energy, so counts and shares are approximate.", "A shell's centre is the mean energy of the middle 80% of its filled states, over all its element's atoms, and its marks are the means around their 10% and 90% points. Its count includes its share of the bonds, so a formally empty shell has one too.", "Energies are from the Fermi level, and states are counted down to −12 eV, or −17 for Ti 3d and Al 3p. A shell may have gaps between its marks, so its centre is a mean and needn't be a level. Weight in a distant band can pull a mark far out, and the centre too.", "Densities of states are of both spins, and are converged to about 5%, except beside narrow peaks and in dips. Those at the Fermi level are averaged over about 0.1 eV, so beside a steep edge they take in its tail.", "The rest of the states lies in shells that aren't named, such as most elements' outer s, or in no orbital, as between the atoms. Most metals' empty p shells aren't projected on, so their neighbours' counts and shares take in part of that weight."], "structure": {"cell": {"a": 3.111, "b": 4.358, "c": 8.692}, "sites": [["Ti", "1a", 0, 0, 0], ["Ti", "1c", 0, 0, 0.5], ["Ti", "2r", 0, 0.5, 0.2408], ["Ru", "1f", 0.5, 0.5, 0], ["Ru", "2s", 0.5, 0, 0.2535], ["Al", "1h", 0.5, 0.5, 0.5]], "relaxed_in": "r²SCAN", "starting_structure": "a calculated one from the Alexandria database"}, "values": {"filled_shells": {"Ti 3d": {"electrons_per_atom": 2.8, "centre_eV": -2.64, "lower_mark_eV": -4.6, "upper_mark_eV": -0.7}, "Ru 4d": {"electrons_per_atom": 7.4, "centre_eV": -3.23, "lower_mark_eV": -4.7, "upper_mark_eV": -1.9}, "Al 3p": {"electrons_per_atom": 2.5, "centre_eV": -3.31, "lower_mark_eV": -5.9, "upper_mark_eV": -1.2}}, "states_at_the_fermi_level_per_eV_per_atom": 0.4, "mean_states_per_eV_per_atom_in_ranges_from_the_fermi_level": {"−1.5 to 0 eV": 0.43, "−0.3 to 0 eV": 0.3, "0 to 0.3 eV": 0.58, "0 to 1.5 eV": 1.53}, "shares_at_the_fermi_level_percent": {"Ti 3d": 80, "Ru 4d": 12, "Al 3p": 2, "the rest": 7}, "states_at_the_fermi_level_per_eV_per_atom_of_its_element": {"Ti 3d": 0.64, "Ru 4d": 0.13, "Al 3p": 0.049}}, "ground_state": {"method": "r²SCAN", "program": "our DFT code", "energy_above_hull_meV_per_atom": 41, "magnetic_order": "none"}, "notes_on_the_results": {"notes": ["Within 1.5 eV of the Fermi level the density of states, per eV and atom and averaged over about 0.1 eV, is highest (2.05) at +0.75 eV. Within 1.5 eV of the Fermi level it is lowest (0.26) at −0.35 eV."]}, "run_times": {"this_property": ["Our DFT code, r²SCAN single point with density of states (8 atoms, 352 k-points, 2,520-point k-mesh for the density of states): 21 s on 16 vCPUs (AMD EPYC)."]}}